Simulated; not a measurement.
{"formula": "Cd", "space_group": "P6_3/mmc", "property": "sound speeds, the Debye temperature, and rough estimates of the thermal conductivity", "method": {"name": "Christoffel's equation for sound, starting from the crystal as relaxed in r²SCAN+rVV10", "program": "dft", "run_in": "r²SCAN+rVV10", "by_quantity": ["Debye temperature, longitudinal speed of sound, transverse speed of sound: r²SCAN+rVV10, from the elastic constants"], "in_general": "The elastic constants, from strained cells in the ground state's own method, give the speeds and the Debye temperature. Cahill's model gives the conductivity of a glass, and Slack's formula a rough one for the crystal, with no scattering calculated and the anharmonicity guessed from Poisson's ratio. In our test on 51 measured crystals, with r²SCAN's elastic constants, Slack's was typically off by a factor of 2.6, either way. The ground state's own program gives the stresses. Our own scripts fit the elastic constants to them, and apply the published formulas."}, "values": {"longitudinal_sound_speed_of_a_polycrystal_in_km/s": 3.21, "shear_sound_speed_of_a_polycrystal_in_km/s": 1.74, "Debye_mean_of_the_sound_speeds_in_km/s": 1.86, "highest_sound_speed_in_any_direction_in_km/s": 3.96, "lowest_sound_speed_in_any_direction_in_km/s": 1.49, "acoustic_impedance_of_a_polycrystal_in_MRayl": 28.0, "Debye_temperature_from_the_elastic_constants_in_K": 200, "least_lattice_thermal_conductivity_at_300_K_by_Cahill's_model_in_W/(m_K)": 0.47, "lattice_thermal_conductivity_at_300_K_by_Slack's_formula_in_W/(m_K)": null}, "structure": {"cell": {"a": 2.948, "c": 5.69}, "sites": [["Cd", "2c", "1/3", "2/3", 0.25]], "relaxed_in": "r²SCAN+rVV10", "starting_structure": "a measured one from the Crystallography Open Database"}, "notes_on_the_results": {"notes": ["Sound, from the elastic constants by the DFT code's r²SCAN+rVV10: in a polycrystal 3.21 km/s lengthwise and 1.74 in shear, from a bulk modulus of 54.7 GPa, a shear modulus of 26.4 GPa and a density of 8.72 g/cm³. Its acoustic impedance is 28.0 MRayl.", "The three waves' speeds in km/s are 3.96, 2.22 and 1.49 along a; 2.33, 1.49 and 1.49 along c. Over all directions they range from 1.49 to 3.96.", "Debye temperature: 200 K, from a mean speed of 1.86 km/s, which is over the single crystal's directions and weights the slowest waves most.", "Cahill's model gives 0.47 W/(m K) at 300 K for the conductivity that its lattice would have as a glass, which is roughly the least that it could have.", "In r²SCAN+rVV10 it is a metal, whose electrons carry and scatter heat, so Slack's estimate is left out."]}, "run_times": {"this_calculation": ["r²SCAN+rVV10 relaxation in a fixed cell for the elastic constants, 4 runs (2 atoms, 11,760 k-points): from 4 s (1 step) to 38 s (3 steps) on 16 vCPUs (AMD EPYC), summing to 75 s."]}}